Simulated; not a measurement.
{"formula": "ZnNiP2O7", "space_group": "P-1", "property": "band gap and magnetic moments under pressure", "method": {"name": "r²SCAN+U (U = 2.4 eV on Ni), from cells of slightly less and more volume with the shape and atoms relaxed, at 0 K", "program": "dft", "known_error": "In our tests of r²SCAN on nine mostly stiff crystals without moments, the gap's dE/d ln V was on average 1.0 eV from the measured one and its dE/dP 7 meV per GPa, though a soft crystal's error per GPa can be many times that, and those tests say nothing of a magnet's slopes."}, "notes": ["The remaining notes are on the crystal's structure and ground state.", "In our tests on oxides of divalent Mn or Ni, the gap in r²SCAN with a U was mostly too narrow, by up to 1.8 eV.", "r²SCAN+U can choose the wrong magnetic order, or give one to a crystal that really has none."], "caution": "Some of these results are doubtful; see the notes after them.", "values": {"gap_slope_with_pressure_meV_per_GPa": null, "gap_slope_with_log_volume_eV": null, "least_direct_gap_slope_with_log_volume_eV": -4.9, "log_moment_slope_with_log_volume": -0.02, "hydrostatic_bulk_modulus_GPa": 78.7}, "structure": {"cell": {"a": 6.115, "b": 6.356, "c": 6.639, "alpha": 67.75, "beta": 79.3, "gamma": 80.77}, "sites": [["Zn", "2i", 0.0584, 0.2224, 0.2799], ["Ni", "2i", 0.3496, 0.4036, 0.7256], ["P", "2i", 0.1459, 0.7097, 0.2684], ["P", "2i", 0.411, 0.859, 0.8268], ["O", "2i", 0.0125, 0.4203, 0.7844], ["O", "2i", 0.0267, 0.8692, 0.3862], ["O", "2i", 0.2553, 0.8814, 0.045], ["O", "2i", 0.2798, 0.7175, 0.7578], ["O", "2i", 0.3278, 0.5419, 0.3865], ["O", "2i", 0.3642, 0.2678, 0.0968], ["O", "2i", 0.4255, 0.102, 0.6785]], "relaxed_in": "r²SCAN+U (U = 2.4 eV on Ni)", "starting_structure": "a calculated one from the Materials Project"}, "ground_state": {"method": "r²SCAN+U", "program": "dft", "energy_above_hull_meV_per_atom": 13, "band_gap_eV": 4.29, "magnetic_order": "antiferromagnetic"}, "notes_on_the_results": {"notes": ["With 2% less and more volume (steps of 0.02 in ln V), and the shape and atoms relaxed, in the same magnetic order, the pressure changes by +1.72 and −1.43 GPa, which is a bulk modulus of 78.7 GPa. Each 1% of volume changes a by 0.17%, b by 0.14% and c by 0.62%, and the angles too.", "The r²SCAN+U gap changes by +98 meV when squeezed and by −108 meV when stretched. Those make no single slope, as the top of the valence bands moves to another k-point when squeezed. The squeezed side alone gives a dE/d ln V of −4.90 eV and the stretched side −5.42, and neither counts as a result.", "The least direct gap changes by +95 meV when squeezed and by −101 meV when stretched, so its dE/d ln V is −4.90 eV and its dE/dP is 62.3 meV per GPa.", "The integral of the spin density's size, which is 0.18 μB per atom, changes by +0.04% when squeezed and by −0.05% when stretched, so d ln m/d ln V is −0.02.", "The remaining notes are on the crystal's structure and ground state.", "The crystal lies 13 meV per atom above another structure of this formula, one from the Materials Project in space group P2_1/c."]}, "run_times": {"this_property": ["r²SCAN+U relaxation in a fixed cell, 9 runs (44 atoms, 96 k-points, spin-polarised): from 68 s (2 steps) to 2.8 min (6 steps) on 16 vCPUs (AMD EPYC), summing to 19 min.", "r²SCAN+U single point with band energies, 3 runs (44 atoms, 96 k-points, spin-polarised): from 76 s (bands at 79 k-points) to 1.8 min (bands at 80 k-points) on 16 vCPUs (AMD EPYC), summing to 4.5 min.", "Together these used 6.4 vCPU-hours."]}}